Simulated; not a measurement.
{"formula": "Na3LiRu2O6", "space_group": "C2/m", "property": "refractive index and optical absorption", "method": {"name": "r²SCAN by independent particles, moved to HSE06's gap, without excitons, local fields, phonons or spin–orbit coupling", "program": "dft", "known_error": "We have no test on magnets, and in our tests on 54 other crystals with direct gaps over 1.2 eV, it missed the refractive index measured below the gap by 3% on average."}, "notes": ["The onsets share the error of HSE06's gap. In our one test on a magnet of a 4d or 5d metal HSE06's gap was about 2 eV wider than the measured one, and in 44 magnetic insulators of 3d metals it missed by 0.7 eV on average.", "The remaining notes are on the crystal's structure and ground state.", "r²SCAN can choose the wrong magnetic order, or give one to a crystal that really has none."], "caution": "Some of these results are doubtful; see the notes after them.", "structure": {"cell": {"a": 5.339, "b": 9.101, "c": 5.534, "beta": 108.8}, "sites": [["Na", "2a", 0, 0, 0], ["Na", "4g", 0, 0.3403, 0], ["Li", "2d", 0, 0.5, 0.5], ["Ru", "4h", 0, 0.1683, 0.5], ["O", "4i", 0.215, 0, 0.7034], ["O", "8j", 0.2416, 0.3223, 0.7045]], "relaxed_in": "r²SCAN", "starting_structure": "a calculated one from the Open Quantum Materials Database"}, "values": {"refractive_index_at_long_wavelengths": 2.36, "electronic_permittivity": 5.57, "refractive_index_at_589_nm": 3.36, "refractive_index_at_589_nm_by_polarisation": {"at 18° from c": 2.16, "at 29° from a": 2.96, "at 31° from b": 4.51}, "birefringence_at_long_wavelengths": 0.645, "birefringence_at_589_nm": 2.359, "abbe_number": null, "onset_of_direct_absorption_at_1_per_μm_eV": 2.16, "onset_above_band_gap_eV": 0.05, "onset_of_direct_absorption_at_10_per_μm_eV": 2.16, "direct_absorption_at_589_nm_per_μm": 0, "efficiency_of_an_ideal_solar_cell_0.5_μm_thick_by_direct_absorption_percent": 18.9}, "ground_state": {"method": "r²SCAN", "program": "dft", "energy_above_hull_meV_per_atom": 0, "magnetic_order": "antiferromagnetic"}, "notes_on_the_results": {"notes": ["Every transition is moved up by 1.47 eV, which makes the least direct gap 2.16 eV, as in HSE06. The band gap in HSE06 is 2.11 eV, and without phonons nothing is absorbed between the two.", "The transition across r²SCAN's least direct gap is weak: its Kane energy 2|p|²/m is 0.07 eV, as a mean over polarisations. No transition at that point up to 3.0 eV higher has a mean Kane energy of 1 eV. But absorption is strong just above that gap, so the transition across the least direct gap doesn't describe the edge.", "The polarisations' onsets lie close together: their spread, from where one reaches 1 per μm to where all do, is 0.04 eV.", "Up to 9 eV, the mean ε₂, smoothed by 0.1 eV, has peaks of 7.2 at 2.3 eV, 1.8 at 3.3 eV, 4.7 at 5.1 eV and 8.3 at 7.9 eV.", "The mean index rises by 0.0682 from 656 to 486 nm, for an Abbe number of 35.1, which doesn't count, since the crystal absorbs at or near those wavelengths.", "Sunlight (AM1.5G) offers 12.4 mA/cm² above the band gap of 2.11 eV, of which a film 500 nm thick on a mirror, with no reflection at its front, absorbs 11.4 by direct transitions. With only the radiative loss of a perfect absorber with that gap, a film's efficiency would be 18.9%. That is as uncertain as the absorption near the edge.", "The shift exceeds the gap that it corrects, so the strength of the absorption near the edge is uncertain. Where that absorption is strong, the index is uncertain too, even at long wavelengths. In a magnet one shift for all transitions is crude, and those within an ion's own shell, which colour many such crystals, are missing. Its magnetic order, with its orbitals, has less symmetry than the given structure, and so adds to any difference between polarisations. Domains, or warmth, would average that part out.", "The remaining notes are on the crystal's structure and ground state.", "In its magnetic order, a distortion strains the crystal by up to 1.4% and shifts atoms by up to 0.04 Å, which is averaged out in the structure that is given.", "Without a U, the gap in r²SCAN of a compound with moments on an open d shell can be several times too narrow.", "The ground state leaves out spin–orbit coupling, which is strong on Ru, and can change or remove the moments, and with them the order and any gap."]}, "run_times": {"this_property": ["HSE06 single point with band energies (24 atoms, 32 k-points, bands at 7 k-points, spin-polarised): 2.0 min on 16 vCPUs (Intel Xeon).", "r²SCAN single point with independent-particle optics (24 atoms, 144 k-points, 72-point k-mesh for the optics, 179 bands, k·p interpolation between the k-points, spin-polarised): 3.5 min on 16 vCPUs (Intel Xeon).", "r²SCAN single point with independent-particle optics (24 atoms, 144 k-points, 1 k-point for the optics, 50 empty bands, spin-polarised): 67 s on 16 vCPUs (Intel Xeon).", "Together these used 1.8 vCPU-hours."]}}